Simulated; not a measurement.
{"formula": "KNaPaI6", "space_group": "P-31c", "property": "magnetic ground state among collinear orders", "method": {"name": "r²SCAN+rVV10", "program": "dft", "known_error": "On compounds of Ce, Yb and the actinides in our tests, it told rightly whether a magnet has a net moment or is an antiferromagnet in 29 of 41, and gave moments to 30 of 43 that have no magnetic order. Its competing phases and elements may have used any of our builds. Put on one zero, their energies agreed within 0.13 meV per atom in nine of ten, but about one magnetic run in fifty ended in another state."}, "notes": ["The moments are spins alone, and a site's is that within a sphere whose radius is about 0.4 of its atom's shortest bond.", "The values with spin–orbit coupling rest on a further run, with no atom moved and the spins started along c. All the others leave it out.", "Few compounds of Pa have been made, so a missing competing phase is likelier than usual.", "A partly filled 5f shell has several states in r²SCAN, and a calculation can end in one that is up to 0.1 eV per atom above the lowest, with another gap and another ranking of the magnetic orders.", "The moments on protactinium are the spins alone, without the orbital moment, which opposes the spin and is usually as large or larger. The real moments on protactinium, and their order, may be quite different, or they may vanish.", "r²SCAN puts the filled 5f levels of protactinium too high and the empty ones too low, so the real gap may be much wider than r²SCAN's, as it was by 1.5 to 2 eV in our tests of three dioxides.", "With spin–orbit coupling a gap in r²SCAN+rVV10 is usually too narrow, so it needn't be nearer the real one than the gap without."], "caution": "Some of these results are doubtful; see the notes after them.", "structure": {"cell": {"a": 7.954, "c": 14.644}, "sites": [["K", "2b", 0, 0, 0], ["Na", "2c", "1/3", "2/3", 0.25], ["Pa", "2d", "2/3", "1/3", 0.25], ["I", "12i", 0.0127, 0.3682, 0.6289]], "relaxed_in": "r²SCAN+rVV10", "starting_structure": "a calculated one from the Alexandria database"}, "values": {"magnetic_order": "ferromagnetic", "kind_of_order_is_decided_in_this_method": false, "net_moment_μB_per_formula_unit": 1.0, "magnetisation_T": 0.029, "site_moments_μB": {"Pa": 1.04}, "with_spin_orbit": {"sizes_of_spin_moments_μB": {"Pa": 0.96}, "net_spin_moment_μB_per_formula_unit": 0.94}, "without_it_on_the_same_k_points": {"sizes_of_spin_moments_μB": {"Pa": 1.04}, "net_spin_moment_μB_per_formula_unit": 1.0}, "list_of_orders": [{"order": "spins opposed in none of the Pa–Pa pairs at 7.95 Å and all at 8.64 Å", "energy_meV_per_magnetic_atom": -0.1}, {"order": "spins opposed in 2/3 of the Pa–Pa pairs at 7.95 Å and 2/3 at 8.64 Å", "energy_meV_per_magnetic_atom": -0.1}, {"order": "spins opposed in 2/3 of the Pa–Pa pairs at 7.95 Å and half at 8.64 Å", "energy_meV_per_magnetic_atom": -0.1}, {"order": "spins opposed in none of the Pa–Pa pairs at 7.95 Å and half at 8.64 Å", "energy_meV_per_magnetic_atom": 0.0}, {"order": "parallel spins", "energy_meV_per_magnetic_atom": 0}]}, "ground_state": {"method": "r²SCAN+rVV10", "program": "dft", "energy_above_hull_meV_per_atom": 25}, "notes_on_the_results": {"notes": ["By their coarse meshes of k-points, the list's energies can be several meV off.", "The magnetic order is undecided, since the lowest states are too close to rank with confidence. One of them has opposed spins and no net moment, and the values are for another. The spins lie 8.0 Å or more apart and hardly couple, so they would be paramagnetic at all but the lowest temperatures.", "No state is clearly lower than this one, of those found from seven collinear starts. The list's distances and energies, per Pa, are from rougher runs with fewer k-points, on the structure relaxed from parallel spins. With the full k-points, and relaxed only where that promised a gain, the best other state lies 0.1 meV per Pa lower. That is so slight that parallel spins are shown by convention. The list leaves out further states, from 0.0 up.", "The ground state's band edges weren't searched for again with spin–orbit coupling, so its gap with that may be too wide."]}}